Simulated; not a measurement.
{"formula": "ZnCoGeO4", "space_group": "P4_122", "property": "refractive index and optical absorption", "method": {"name": "r²SCAN+U by independent particles, moved to HSE06's gap, without excitons, local fields, phonons or spin–orbit coupling", "program": "dft", "known_error": "We have no test on magnets, and in our tests on 54 other crystals with direct gaps over 1.2 eV, it missed the refractive index measured below the gap by 3% on average."}, "notes": ["In a magnet one shift for all transitions is crude, and those within an ion's own shell, which colour many such crystals, are missing.", "The onsets share the error of HSE06's gap. In our tests on 44 magnetic insulators of 3d metals, HSE06 missed the measured gap, mostly an edge of absorption, by 0.7 eV on average, and was usually too wide.", "The remaining notes are on the crystal's structure and ground state.", "In our tests on oxides, the gap in r²SCAN with a U missed measured ones by 0.5 eV on average, and was about as often too wide as too narrow.", "r²SCAN+U can choose the wrong magnetic order, or give one to a crystal that really has none."], "values": {"refractive_index_at_long_wavelengths": 1.94, "electronic_permittivity": 3.77, "refractive_index_at_589_nm": 1.98, "birefringence_at_long_wavelengths": 0.004, "birefringence_at_589_nm": 0.006, "abbe_number": 34, "onset_of_direct_absorption_at_1_per_μm_eV": 4.15, "onset_above_band_gap_eV": 1.06, "onset_of_direct_absorption_at_10_per_μm_eV": 4.73, "direct_absorption_at_589_nm_per_μm": 0, "efficiency_of_an_ideal_solar_cell_0.5_μm_thick_by_direct_absorption_percent": 0.5}, "structure": {"cell": {"a": 5.949, "c": 8.215}, "sites": [["Zn", "4c", 0.2511, 0.2511, 0.375], ["Co", "4a", 0, 0.2462, 0], ["Ge", "4b", 0.5, 0.2477, 0], ["O", "8d", 0.0321, 0.2724, 0.7473], ["O", "8d", 0.2709, 0.4794, 0.982]], "relaxed_in": "r²SCAN+U (U = 2.3 eV on Co)", "starting_structure": "a calculated one from the Open Quantum Materials Database"}, "ground_state": {"method": "r²SCAN+U", "program": "dft", "energy_above_hull_meV_per_atom": 0, "magnetic_order": "antiferromagnetic"}, "notes_on_the_results": {"notes": ["Every transition is moved up by 0.91 eV, which makes the least direct gap 3.10 eV, as in HSE06. That is also its band gap, to within 0.02 eV.", "The transition across r²SCAN+U's least direct gap is forbidden or nearly so: its Kane energy 2|p|²/m is under 0.01 eV. The first transition at that point whose mean Kane energy is 1 eV or more lies 1.33 eV higher.", "Direct absorption that is under 1 per μm, but can still matter in a thick piece, begins at the least direct gap of 3.10 eV.", "Some polarisation reaches 1 per μm at 4.10 eV, and at 4.18 eV all of them do, a spread of 0.08 eV. By axis, it is first reached at 4.18 eV across c and 4.10 eV along c.", "Up to 10 eV, the mean ε₂, smoothed by 0.1 eV, has peaks of 2.9 at 8.0 eV and 3.7 at 9.3 eV.", "Sunlight (AM1.5G) offers 1.4 mA/cm² above the band gap of 3.09 eV, of which a film 500 nm thick on a mirror, with no reflection at its front, absorbs 0.2. With only the radiative loss of a perfect absorber with that gap, a film's efficiency would be 0.5%."]}, "run_times": {"this_property": ["HSE06 single point with band energies (56 atoms, 8 k-points, bands at 2 k-points, spin-polarised): 69 s on 32 vCPUs (AMD EPYC).", "r²SCAN+U single point with independent-particle optics (56 atoms, 96 k-points, 48-point k-mesh for the optics, 447 bands, k·p interpolation between the k-points, spin-polarised): 3.9 min on 16 vCPUs (AMD EPYC).", "r²SCAN+U single point with independent-particle optics (56 atoms, 96 k-points, 1 k-point for the optics, 114 empty bands, spin-polarised): 4.0 min on 16 vCPUs (AMD EPYC).", "Together these used 2.7 vCPU-hours."]}}